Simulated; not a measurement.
{"formula": "PdIn", "space_group": "Pm-3m", "property": "relaxed structure and ground state", "method": {"name": "r²SCAN+rVV10", "program": "dft", "in_general": "The crystal is relaxed with density functional theory in a plane-wave PAW code, using r²SCAN+rVV10, with spin. That is r²SCAN, a meta-GGA functional, with the nonlocal rVV10 term for dispersion forces. DFT starts from a learned potential's guess (PET-MAD or PET-OMat) where that lies near the starting structure, and from the starting structure too where the guess goes far. A few collinear magnetic orders are tried wherever a moment survives, and the relaxation keeps the starting symmetry unless such an order lowers it. All this is at 0 K, for perfectly ordered crystals, without zero-point energy, spin–orbit coupling or a Hubbard U."}, "structure": {"cell": {"a": 3.252}, "sites": [["Pd", "1a", 0, 0, 0], ["In", "1b", 0.5, 0.5, 0.5]], "relaxed_in": "r²SCAN+rVV10", "starting_structure": "a calculated one from the Materials Project", "before_relaxation": {"space_group": "Pm-3m", "cell": {"a": 3.272}, "sites": [["Pd", "1a", 0, 0, 0], ["In", "1b", 0.5, 0.5, 0.5]]}}, "values": {"volume_Å3_per_atom": 17.19, "density_g_per_cm3": 10.69, "formation_energy_eV_per_atom": -0.585, "cohesive_energy_eV_per_atom": 4.13, "band_gap_eV": 0.0, "magnetic_order": "none"}, "notes_on_the_results": {"notes": ["Relaxed PdIn: space group Pm-3m, 2 atoms in the primitive cell, 17.19 Å³ per atom, 10.69 g/cm³", "Neighbours: Pd has 8 In at 2.82 Å and 6 Pd at 3.25 Å. In has 8 Pd at 2.82 Å and 6 In at 3.25 Å.", "Formation energy: −0.585 eV per atom, from fcc Pd (space group Fm-3m, ferromagnetic in r²SCAN+rVV10, unlike the real metal; the moments lower it by about 10 meV per atom) and fcc In (space group Fm-3m).", "Magnetism: no moments. No lower state came from starting with parallel spins.", "Band gap (r²SCAN+rVV10): none, so it is a metal. The density of states at the Fermi level, averaged over about 0.1 eV, is 0.31 per eV per atom."]}, "run_times": {"this_calculation": ["r²SCAN+rVV10 single point, 4 runs (2 atoms): from 3 s (256 k-points, spin-polarised) to 5 s (1,458 k-points, spin-polarised, light settings) on 4 vCPUs (AMD EPYC), summing to 16 s.", "r²SCAN+rVV10 relaxation, 2 runs (2 atoms, 5 steps): 6 s (2,916 k-points) and 9 s (6,912 k-points) on 4 vCPUs (AMD EPYC).", "r²SCAN+rVV10 single point with band energies (2 atoms, 1,372 k-points, bands at 204 k-points): 4 s on 4 vCPUs (AMD EPYC).", "Together these used 2.3 vCPU-minutes."]}}